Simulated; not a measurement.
{"formula": "VCoAl5", "space_group": "P4/mmm", "property": "relaxed structure and formation energy", "method": {"name": "r²SCAN", "program": "dft", "known_error": "On magnetic metals in our tests, it missed measured formation enthalpies by 0.08 eV per atom and volumes by 2% on average. Its competing phases and elements may have used any of our builds. Put on one zero, their energies agreed within 0.13 meV per atom in nine of ten, but about one magnetic run in fifty ended in another state."}, "notes": ["A learned potential took the relaxation's first steps, and DFT finished it. No distortion of lower symmetry was looked for, except any that an order of spins or orbitals brings, so the crystal may be unstable against one.", "The hull is built from a list of measured and predicted phases of these elements, in the same method. Most of those were relaxed by a learned potential and then loosely by DFT, which in a few left the potential's cell as it was.", "In our tests the cohesive energies of 22 transition metals missed by 0.4 eV per atom on average, and a compound carries its elements' errors in proportion.", "The states at the Fermi level are averaged over about 0.1 eV.", "A label such as Al1 counts that element's sites, in the structure's order.", "The formation energy is relative to bcc V, ferromagnetic fcc Co (lower in r²SCAN than its usual form) and fcc Al.", "Our list of phases has no other structure of this formula, so none was compared.", "r²SCAN puts the magnetic metals Cr, Fe and Co too low in energy beside many of their compounds, so one that has been made can seem unstable, most of all where that element is among its competing phases. In our tests, the formation energies of CoSb, Co₂P, Zr₂Co, HfCo₂, FeGe, FeSi and Cr₃Si lay about 0.1 to 0.2 eV per atom above measured ones, but those of Pt's alloys with Cr or Fe (CrPt₃, FePt, FePt₃ and Fe₃Pt) lay about as far below.", "r²SCAN can give a metal moments that are too large, or that the real one lacks, and can choose the wrong order."], "values": {"formation_energy_eV_per_atom": -0.314, "energy_above_hull_meV_per_atom": 65, "cohesive_energy_eV_per_atom": 4.22, "band_gap_eV": 0.0, "states_at_fermi_level_per_eV_per_atom": 0.29, "unenhanced_sommerfeld_coefficient_mJ_per_K2_per_mol_of_atoms": 0.69, "density_g_per_cm3": 3.92, "volume_Å3_per_atom": 14.8, "magnetic_order": "antiferromagnetic", "kind_of_order_is_decided_in_this_method": true, "net_moment_μB_per_formula_unit": 0.0, "dimensions_of_bonding": 3, "is_polar": false, "nearest_neighbours_Å": {"Co–Al": 2.41, "Al–Al": 2.62, "V–Al": 2.75}, "neighbours": {"V": "12 Al (8 at 2.75 and 4 at 2.86 Å)", "Co": "8 Al at 2.41 Å [cube]", "Al1": "8 Al at 2.75 Å and 4 V at 2.86 Å [cuboctahedron]", "Al2": "2 Co at 2.41 Å, 7 Al (1 at 2.62, 2 at 2.75 and 4 at 2.86 Å) and 2 V at 2.75 Å"}, "shortest_distances_of_other_pairs_Å": {"V–Co": 3.17}, "lowest_mixture_of_other_formulas": [{"formula": "VAl3", "space_group": "I4/mmm", "share_of_atoms": 0.571, "formation_energy_eV_per_atom": -0.336, "structure_is_from": "the Materials Project"}, {"formula": "Co2Al5", "space_group": "P6_3/mmc", "share_of_atoms": 0.333, "formation_energy_eV_per_atom": -0.408, "structure_is_from": "the Materials Project"}, {"formula": "CoAl", "space_group": "Pm-3m", "share_of_atoms": 0.095, "formation_energy_eV_per_atom": -0.537, "structure_is_from": "the Materials Project"}], "energy_above_that_mixture_meV_per_atom": 65}, "structure": {"cell": {"a": 4.045, "c": 6.334}, "sites": [["V", "1a", 0, 0, 0], ["Co", "1b", 0, 0, 0.5], ["Al", "1c", 0.5, 0.5, 0], ["Al", "4i", 0, 0.5, 0.2932]], "relaxed_in": "r²SCAN", "before_relaxation": {"source": "a calculated one from the Alexandria database", "space_group": "P4/mmm", "cell": {"a": 4.063, "c": 6.347}, "sites": [["V", "1a", 0, 0, 0], ["Co", "1b", 0, 0, 0.5], ["Al", "1c", 0.5, 0.5, 0], ["Al", "4i", 0, 0.5, 0.2923]]}}, "notes_on_the_results": {"notes": ["Its electrons could fill whole bands, but these overlap the next by at least 1.21 eV."]}, "run_times": {"relaxation_and_ground_state": ["The learned potential PET-OMat, first guess at the structure, which DFT may not use (7 atoms): 8 s on 4 vCPUs (AMD EPYC).", "r²SCAN single point, 11 runs: from 6 s (7 atoms, 294 k-points, light settings) to 18 s (7 atoms, 864 k-points, spin-polarised) on 4 vCPUs (AMD EPYC), summing to 1.9 min.", "r²SCAN single point, 2 runs (spin-polarised): 10 s (14 atoms, 432 k-points) and 13 s (28 atoms, 72 k-points, light settings) on 16 vCPUs (AMD EPYC).", "r²SCAN relaxation, 3 runs (spin-polarised): from 9 s (7 atoms, 384 k-points, 6 steps) to 10 s (14 atoms, 192 k-points, 5 steps) on 16 vCPUs (AMD EPYC), summing to 28 s.", "r²SCAN single point with band energies (14 atoms, 432 k-points, bands at 125 k-points, spin-polarised): 15 s on 16 vCPUs (AMD EPYC).", "Together these used 26 vCPU-minutes."]}}